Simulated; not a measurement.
{"formula": "Ag2Ni2SbO6", "space_group": "C2/m", "property": "relaxed structure and formation energy", "method": {"name": "r²SCAN+U (U = 2.4 eV on Ni)", "program": "our DFT code", "known_error": "On oxides and halides with a U in our tests, it missed measured formation enthalpies by 0.03 eV per atom and volumes by 1% on average. Its competing phases and elements may have used any of our builds. Put on one zero, their energies agreed within 0.13 meV per atom in nine of ten, but about one magnetic run in fifty ended in another state."}, "notes": ["The values with spin–orbit coupling rest on a further run, with no atom moved and the spins started along c. All the others leave it out.", "The hull is built from a list of measured and predicted phases of these elements, in the same method. Most of those were relaxed by a learned potential and then loosely by DFT, which in a few left the potential's cell as it was.", "The energies of the metals with a U, and of O₂, F₂ and Cl₂, each have a shift that is fitted to measured formation enthalpies.", "The states at the Fermi level are averaged over about 0.1 eV.", "A label such as O1 counts that element's sites, in the structure's order.", "The formation energy is relative to fcc Ag, Ni's fitted energy, rhombohedral Sb and O₂'s fitted energy.", "Our list of phases has no other structure of this formula, so none was compared.", "r²SCAN+U can choose the wrong magnetic order, or give one to a crystal that really has none."], "caution": "Some of these results are doubtful; see the notes after them.", "values": {"formation_energy_eV_per_atom": -1.039, "energy_above_hull_meV_per_atom": 57, "band_gap_eV": 0.0, "states_at_fermi_level_per_eV_per_atom": 0.31, "unenhanced_sommerfeld_coefficient_mJ_per_K2_per_mol_of_atoms": 0.72, "density_g_per_cm3": 6.21, "volume_Å3_per_atom": 13.39, "magnetic_order": "antiferromagnetic", "kind_of_order_is_decided_in_this_method": true, "net_moment_μB_per_formula_unit": 0.0, "formation_energy_with_spin_orbit_eV_per_atom": -1.035, "band_gap_with_spin_orbit_eV": 0.0, "states_at_fermi_level_with_spin_orbit_per_eV_per_atom": 0.31, "dimensions_of_bonding": 3, "is_polar": false, "nearest_neighbours_Å": {"Sb–O": 1.97, "Ni–O": 2.0, "Ag–O": 2.06}, "neighbours": {"Ag": "2 O at 2.06 Å (179° apart) and 3 Ag (1 at 2.96 and 2 at 3.05 Å)", "Ni": "6 O (2 at 2.00, 2 at 2.03 and 2 at 2.08 Å) [NiO₆ octahedron, angles 82 to 99°]", "Sb": "6 O (2 at 1.97 and 4 at 2.01 Å) [SbO₆ octahedron, angles 83 to 97°]", "O1": "1 Sb at 1.97 Å and 2 Ni at 2.00 Å", "O2": "1 Sb at 2.01 Å, 2 Ni at 2.03 and 2.08 Å and 1 Ag at 2.06 Å"}, "shortest_distances_of_other_pairs_Å": {"Ni–Ni": 2.95, "Ni–Sb": 3.01, "Ag–Ni": 3.56, "Ag–Sb": 3.56}, "lowest_mixture_of_other_formulas": [{"formula": "Ag4Ni3Sb2O10", "space_group": "C2/m", "share_of_atoms": 0.432, "formation_energy_eV_per_atom": -1.13, "structure_is_by_analogy": true}, {"formula": "AgNiO2", "space_group": "P6_3/mmc", "share_of_atoms": 0.364, "formation_energy_eV_per_atom": -0.76, "structure_is_from": "the Materials Project"}, {"formula": "NiSb2O6", "space_group": "P4_2/mnm", "share_of_atoms": 0.204, "formation_energy_eV_per_atom": -1.619, "structure_is_from": "the Materials Project"}], "energy_above_that_mixture_meV_per_atom": 57}, "structure": {"cell": {"a": 5.249, "b": 9.02, "c": 6.476, "beta": 106.15}, "sites": [["Ag", "4g", 0, 0.1641, 0], ["Ni", "4h", 0, 0.3365, 0.5], ["Sb", "2c", 0, 0, 0.5], ["O", "4i", 0.379, 0, 0.6597], ["O", "8j", 0.0992, 0.1668, 0.3316]], "relaxed_in": "r²SCAN+U (U = 2.4 eV on Ni)", "before_relaxation": {"source": "a calculated one from the Alexandria database", "space_group": "C2/m", "cell": {"a": 5.301, "b": 9.215, "c": 6.202, "beta": 95.44}, "sites": [["Ag", "4g", 0, 0.1641, 0], ["Ni", "4h", 0, 0.3367, 0.5], ["Sb", "2c", 0, 0, 0.5], ["O", "4i", 0.3392, 0, 0.666], ["O", "8j", 0.1395, 0.1653, 0.3277]]}}, "repeats": [{"of": "relaxation and ground state", "report": ["VASP relaxed Ag₂Ni₂SbO₆ again in r²SCAN+U, from our DFT code's structure and magnetic order, with VASP's own PAW files. Our DFT code's values are in brackets.", "It has space group C2/m, with a = 5.253 Å (5.249 Å), b = 9.017 Å (9.020 Å), c = 6.474 Å (6.476 Å), β = 105.93° (106.15°), and no atom shifted by more than 0.007 Å within the cell.", "Formation energy: −1.033 eV per atom (−1.039).", "Volume: 13.40 Å³ per atom (13.39).", "Gap: 0.00 eV (0.00).", "Largest site moment: 1.54 μB (1.53).", "VASP's U acts within its atomic spheres, on other orbitals than our DFT code's, so the codes differ more than they would without a U. VASP's fitted energies for Ni and O were matched to our DFT code's results, so the formation energies agree partly by construction.", "The repeat ended in the magnetic order that it was started in.", "VASP can't search for the lowest filling of the d orbitals, so it was started from the one that our DFT code found, and kept that. Started from free atoms instead, it finds the same filling."], "run_times": {"this_calculation": ["The learned potential PET-OMat, finite-difference Hessian to precondition DFT's relaxation (22 atoms): 22 s on 4 vCPUs (AMD EPYC)."]}}], "notes_on_the_results": {"notes": ["DFT reaches this structure both by itself and after a learned potential has taken the relaxation's first steps. No distortion of lower symmetry was looked for, except any that an order of spins or orbitals brings, so the crystal may be unstable against one.", "Through its 6 O, Ni shares edges with 3 Ni and 3 Sb. Through its 6 O, Sb shares edges with 6 Ni. That count leaves out Ag.", "Occupations of the d shells' natural orbitals, out of 1 for each spin, with U = 2.4 eV on Ni: Ni, majority 1.00 × 3, 0.99, 0.91 and minority 1.00, 0.99 × 2, 0.19, 0.17.", "The electrons with a U may settle in several states, and this is the lowest that a search found in this cell.", "The crystal comes out as a metal with its U, which suits insulators: a U favours moments, and an order of charges or orbitals that would open a gap can be missed."]}, "run_times": {"relaxation_and_ground_state": ["The learned potential PET-OMat, first guess at the structure, which DFT may not use (11 atoms): 11 s on 4 vCPUs (AMD EPYC).", "Our DFT code, r²SCAN+U single point, 7 runs: from 10 s (11 atoms, 63 k-points, spin-polarised) to 16 s (22 atoms, 20 k-points, spin-polarised, light settings) on 4 vCPUs (AMD EPYC), summing to 81 s.", "Our DFT code, r²SCAN+U single point, 22 runs (spin-polarised): from 8 s (11 atoms, 192 k-points, light settings) to 36 s (22 atoms, 350 k-points) on 16 vCPUs (AMD EPYC), summing to 5.6 min.", "Our DFT code, r²SCAN+U search for the lowest filling of the orbitals, 3 runs (spin-polarised, light settings): from 9 s (11 atoms, 18 k-points) to 11 s (22 atoms, 12 k-points) on 4 vCPUs (AMD EPYC), summing to 29 s.", "Our DFT code, r²SCAN+U relaxation, 4 runs (spin-polarised): from 12 s (11 atoms, 100 k-points, 2 steps) to 85 s (22 atoms, 350 k-points, 7 steps) on 16 vCPUs (AMD EPYC), summing to 2.4 min.", "Our DFT code, r²SCAN+U single point with band energies (22 atoms, 350 k-points, bands at 218 k-points, spin-polarised): 87 s on 16 vCPUs (AMD EPYC).", "Our DFT code, r²SCAN+U single point with density of states (22 atoms, 72 k-points, 576-point k-mesh for the density of states, spin-polarised): 30 s on 16 vCPUs (AMD EPYC).", "Our DFT code, r²SCAN+U+SOC single point with density of states (22 atoms, 72 k-points, 576-point k-mesh for the density of states): 2.6 min on 16 vCPUs (AMD EPYC).", "Together these used 3.5 vCPU-hours."]}}